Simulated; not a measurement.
{"formula": "SrLaCuSe3", "space_group": "Cmcm", "property": "band gap", "method": {"name": "HSE06, without phonons or spin–orbit coupling, but for the values that name the coupling", "program": "dft", "known_error": "In our tests on 80 compounds of Cu or Ag, HSE06 missed the measured gap by 0.35 eV on average, and was usually too narrow."}, "notes": ["Coordinates of k are in the reciprocal axes of the conventional cell."], "caution": "The crystal's structure or ground state is in some doubt; see the notes after the results.", "values": {"band_gap_eV": 2.0, "gap_type": "indirect", "valence_top_at": "Γ", "conduction_bottom_at": "zone-boundary point k = (0, 1, 0)", "least_direct_gap_eV": 2.29, "least_direct_gap_at": "zone-boundary point k = (0, 1, 0)", "band_gap_with_spin_orbit_eV": 1.94}, "structure": {"cell": {"a": 4.183, "b": 13.425, "c": 11.145}, "sites": [["Sr", "4c", 0, 0.2503, 0.25], ["La", "4a", 0, 0, 0], ["Cu", "4c", 0, 0.5297, 0.25], ["Se", "4c", 0, 0.9225, 0.25], ["Se", "8f", 0, 0.3558, 0.5788]], "relaxed_in": "r²SCAN+rVV10", "starting_structure": "a calculated one from the Open Quantum Materials Database"}, "ground_state": {"method": "r²SCAN+rVV10", "program": "dft", "energy_above_hull_meV_per_atom": 21, "band_gap_eV": 1.51, "magnetic_order": "none"}, "notes_on_the_results": {"notes": ["The gap with spin–orbit coupling is HSE06's, less the 0.06 eV that the coupling takes from the gap in r²SCAN on this structure.", "The remaining notes are on the crystal's structure and ground state.", "The crystal lies 21 meV per atom above another structure of this formula, one built by analogy with a form of SrLaCuS₃, in space group Pnma."]}, "run_times": {"this_property": ["HSE06 single point with band energies (12 atoms, 48 k-points, bands at 1 k-point): 34 s on 16 vCPUs (AMD EPYC).", "r²SCAN single point, 2 runs (12 atoms): 8 s (40 k-points) and 22 s (144 k-points) on 4 vCPUs (AMD EPYC).", "r²SCAN single point with band energies, 2 runs (12 atoms, 40 k-points): 13 s (bands at 8 k-points) and 22 s (bands at 52 k-points) on 4 vCPUs (AMD EPYC).", "r²SCAN+SOC single point with band energies (12 atoms, 40 k-points, with a search for the band edges over many further k-points): 33 s on 16 vCPUs (AMD EPYC).", "Together these used 22 vCPU-minutes.", "Of these, the runs added for a study of the band edges with spin–orbit coupling (methods run: r²SCAN, r²SCAN+SOC) used 13 vCPU-minutes.", "A calculation may also rest on runs that weren't added for it."]}}